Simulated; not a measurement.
{"formula": "Sn2Te3", "space_group": "Pnma", "property": "Mössbauer parameters", "of": {"nucleus": "119Sn"}, "method": {"name": "r²SCAN+rVV10", "program": "dft", "known_error": "In our tests its isomer shifts missed 27 measured ones by 0.12 mm/s on average, and its splittings were typically a quarter off, and too large for tin(II)."}, "notes": ["The parameters are for atoms at rest. Velocities are for the γ ray of 23.87 keV. The splitting has the sign of eQVzz, for the excited level's tabulated quadrupole moment Q of −132 mb (Stone, IAEA, INDC(NDS)-0833, 2021).", "The isomer shift is against CaSnO₃ or SnO₂, from the density at the nucleus by a straight line that is fitted to the measured shifts of 27 sites. How well it ranks similar crystals hasn't been tested.", "Spin–orbit coupling is left out, which can move the gradients at and beside Sn and Te. In our tests it moved some heavy elements' by next to nothing, and Bi's in Bi₂Se₃ by over half."], "caution": "The crystal's structure or ground state is in some doubt; see the notes after the results.", "values": {"sites": {"Sn": {"isomer_shift_mm_per_s": 3.47, "quadrupole_splitting_mm_per_s": 0.42, "Vzz_1e21_V_per_m2": -4.57, "asymmetry": 0.78, "Vzz_axis": "at 38° to its shortest bond (to Te)"}}}, "structure": {"cell": {"a": 17.689, "b": 8.195, "c": 4.666}, "sites": [["Sn", "8d", 0.1102, 0.0194, 0.2353], ["Te", "4c", 0.0393, 0.25, 0.8097], ["Te", "4c", 0.2296, 0.25, 1.0042], ["Te", "4c", 0.3697, 0.25, 0.297]], "relaxed_in": "r²SCAN+rVV10", "starting_structure": "a calculated one from the Open Quantum Materials Database"}, "ground_state": {"method": "r²SCAN+rVV10", "program": "dft", "energy_above_hull_meV_per_atom": 103, "magnetic_order": "none"}, "notes_on_the_results": {"notes": ["By Löwdin's projections, Sn's valence shell holds 1.89 s and 1.96 p electrons, of which the p orbital along the axis of Vzz holds 0.69 electrons, and the two across it 0.63 each on average. These counts move charge from anions to cations, so they compare only between sites with like neighbours, and to about 0.03 electron. In our tests an imbalance of under 0.2 electron followed the gradient poorly. In a few test crystals an s electron was worth about +3.6 mm/s of shift, and a p electron −0.4.", "The remaining notes are on the crystal's structure and ground state.", "Another structure of this formula, one from Alexandria in space group R-3m, lies 102 meV per atom below the crystal.", "The ground state's band edges weren't searched for again with spin–orbit coupling, so its gap with that may be too wide.", "In r²SCAN+rVV10, a gap as narrow as this crystal's is often half the real one, or less."]}, "run_times": {"this_property": ["r²SCAN+rVV10 single point with electric field gradients (20 atoms, 64 k-points): 18 s on 16 vCPUs (AMD EPYC).", "r²SCAN+rVV10 single point (20 atoms, 64 k-points): 28 s on 16 vCPUs (AMD EPYC).", "Together these used 12 vCPU-minutes."]}}